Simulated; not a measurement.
{"step": "CH3CO* → CH3* + CO*", "face": "Co(0001)", "about": "Part of a network of reactions for the thermal atomic layer deposition of Co on itself. The slab was cut from the crystal at rev-vdW-DF2's lattice (a = 2.478, c = 4.003 Å), and is 6.0 Å thick, with its lowest 50% of atoms held. It's a magnet in rev-vdW-DF2, with up to 1.7 μB on an atom, and the learned potentials that proposed its structures take no spin. In rev-vdW-DF2's tests of this slab with Cl, CO and an adatom, a finer k-mesh than the energies' moved an energy of adsorption by up to 0.02 eV (1.2%), a wider cell (where the site was the same) by 0.01 eV (0.7%), and more held layers by 0.02 eV (0.9%), where the percentages are of those energies' mean size. r²SCAN+rVV10 makes the clean slab a stronger magnet than rev-vdW-DF2 does (1.80 μB an atom against 1.67), and can stand apart on it: counted from CH₄ and H₂, it puts a C atom 0.67 eV higher, against at most 0.13 on the pure metals without spin.", "method": "Plane-wave PAW DFT in our DFT code. rev-vdW-DF2 made the structures and vibrations, from starts that learned potentials proposed, and r²SCAN+rVV10, optB88-vdW and RPBE are single points on those structures. optB88-vdW is close kin to rev-vdW-DF2, so their agreement shows little, and RPBE has no dispersion, so it binds large fragments too weakly. A star marks what is adsorbed. Each fragment is alone in its cell on a clean face, where a film that grows is crowded and rough. Energies are electronic, with no zero-point energy unless they say so. The slab is Co64, with its lowest 32 atoms held, in a cell of 0.85 nm² by 22.5 Å, with a dipole correction. Its k-mesh is 2×2 shifted for structures and 3×3 shifted for energies, which are extrapolated from a Gaussian smearing of 0.2 eV. Each energy had a search for lower electronic states. rev-vdW-DF2's also tested for a magnet, and the other methods have spin only where it found one. Wavenumbers are with the slab held still, so by the reduced mass the stretch of a bond to one of its atoms is too low, by up to about half where that atom is much the lighter. Reactants and products are each at their lowest found, and apart, from runs that aren't among those timed here. Atoms count as bonded within 1.22 times the sum of their covalent radii plus 0.1 Å, and hollows of different stacking aren't told apart.", "search": "The learned potential PET-MAD began 18 scans and 40 guesses with the bonds half made, and refined the lowest, which it also tried at 24 other places. Another learned potential climbed from 32 copies of the lowest tops. DFT tried 3 of the lowest paths, and a lower one may exist. Moves between sites and conformers are taken to be faster than the step. One calculator jumped between all these structures, which is the likely cause of any warning on its trajectory's energy.", "known_errors": ["Against 15 barriers of small molecules on Ru, Rh, Ir and NiAl, derived from measurements (three are those of functionals that match molecular beams, one of them RPBE), the mean absolute error was 0.41 eV (46% of the mean size) in rev-vdW-DF2, 0.50 (55%) in r²SCAN+rVV10, 0.35 (39%) in optB88-vdW and 0.16 (18%) in RPBE. On average rev-vdW-DF2 put the 7 from the gas 0.56 eV (77%) too low, the 5 splittings on the surface 0.29 eV (31%) too low and the 3 recombinations 0.28 eV (22%) too high. In rev-vdW-DF2, 29 differences between them of over 0.2 eV (0.87 on average) were 58% off, and 86% had the right sign. So rev-vdW-DF2 missed our pass mark (0.2 eV and 25%, with differences under 50% off and 85% right in sign). RPBE met it. Trends between faces are barely tested. No measured case had a halogen, a precursor or a large ligand, or was on Mo or a silicide.", "A random 162 steps were searched again on PET-MAD alone, about three times as hard and from another seed. In rev-vdW-DF2 its top was over 0.1 eV lower (about 14% of a typical barrier) in 24, and that much higher in 11. Only 10 of the lower ones were converged saddles that lead to the products, and those were at most 0.5 eV lower.", "As a test of the program alone, VASP made r²SCAN+rVV10 single points on the same structures for 1099 steps of smaller fragments without spin. Its barriers differed from our DFT code's by a mean 0.004 eV (0.6% of their mean size), and by at most 0.03."], "outcome": "The top is a saddle that was converged on DFT's forces, with a negative curvature along its mode. DFT relaxations from its two sides gave the structures before and after it. Those could stop at 0.05 eV/Å, so either may be a shelf and no true minimum.", "top_above_the_reactants_eV": {"rev-vdW-DF2": 0.86, "r²SCAN+rVV10": 0.91, "optB88-vdW": 0.87, "RPBE": 0.8, "range": "0.11 eV, 13% of their mean size (0.05 eV without RPBE)"}, "reaction_energy_eV": {"rev-vdW-DF2": -0.58, "r²SCAN+rVV10": -0.47, "optB88-vdW": -0.51, "RPBE": -0.53, "range": "0.11 eV, 21% of their mean size (0.11 eV without RPBE)", "signs": "agree"}, "rates": {"about": "By transition-state theory, at kT/h over the highest in free energy of the top and the two sides, with no tunnelling, diffusion or count of equivalent paths. Where two fragments meet, a constant is per site, and is to be multiplied by both coverages. The adsorbate's atoms vibrate harmonically on a rigid slab, with imaginary modes and those under 50 cm⁻¹ raised to that, which understates the entropy of what is loosely bound.", "°C": [200, 300, 400], "forward": {"rev-vdW-DF2_zero_point_change_to_the_top_eV": -0.07, "rev-vdW-DF2_prefactor_over_the_top_at_300_°C_per_s": "3.2e+13", "log10_rate_constant_per_s": {"rev-vdW-DF2": [5.0, 6.5, 7.6], "r²SCAN+rVV10": [4.5, 6.1, 7.3], "optB88-vdW": [4.8, 6.4, 7.5], "RPBE": [5.6, 7.1, 8.1], "range": [1.1, 1.0, 0.8], "range_without_RPBE": [0.5, 0.4, 0.3]}}, "backward": {"rev-vdW-DF2_zero_point_change_to_the_top_eV": 0.06, "rev-vdW-DF2_prefactor_over_the_top_at_300_°C_per_s": "1.6e+13", "log10_rate_constant_per_s": {"rev-vdW-DF2": [-2.8, 0.0, 1.9], "r²SCAN+rVV10": [-2.2, 0.5, 2.4], "optB88-vdW": [-2.2, 0.4, 2.3], "RPBE": [-1.7, 0.9, 2.7], "range": [1.1, 0.9, 0.8], "range_without_RPBE": [0.6, 0.5, 0.5]}}}, "in_rev-vdW-DF2": {"apart": {"CH3CO*": "C to 2 Co; O to 2 Co", "CH3*": "C to 3 Co", "CO*": "C to 3 Co"}, "along_the_path": {"before": {"eV_against_the_top_on_the_structures_mesh": -0.89, "parting_C1–C5_Å": 1.5, "bonded": "C to 2 Co; O to 2 Co"}, "top": {"eV_against_the_top_on_the_structures_mesh": 0.0, "parting_C1–C5_Å": 1.85, "bonded": "C to 1 Co; C to 3 Co"}, "after": {"eV_against_the_top_on_the_structures_mesh": -1.47, "parting_C1–C5_Å": 4.28, "bonded": "C to 3 Co (×2)"}}, "at_the_top": {"bonds_to_the_slab_Å": {"C1–Co(s)": [2.2], "C5–Co(s)": [1.77, 2.19, 2.25]}, "own_bonds_Å": {"C1–H2": 1.1, "C1–H3": 1.09, "C1–H4": 1.1, "C1–C5": 1.85, "C5–O6": 1.21}, "bader_charge_e": -0.49, "bader_charges_e": {"C1": -0.15, "H2": 0.03, "H3": 0.05, "H4": 0.05, "C5": 0.61, "O6": -1.09}, "work_function_eV": {"clean": 5.21, "with_it": 4.94}, "d_band_centre_of_the_bonded_atoms_when_clean_eV": -1.39, "moment_of_the_cell_μB": {"clean": 106.89, "with_it": 105.67}, "largest_move_of_a_slab_atom_Å": 0.24, "wavenumbers_cm-1": "442i 40 83 91 239 292 307 326 474 804 834 1192 1379 1383 1653 2863 3005 3074", "structure_Å": "C1 0.00 0.00 2.40; H2 0.05 1.05 2.05; H3 0.90 -0.22 2.99; H4 -0.92 -0.13 2.98; C5 -0.08 -1.64 1.55; O6 -0.14 -2.54 2.36; Co(s) -0.02 -0.45 0.24; Co(s) 1.24 -2.62 0.01; Co(s) -1.29 -2.63 0.02"}}, "run_times": ["a search for a fragment's poses with the learned potential PET-MAD (70 atoms): 430 s on 16 vCPUs (Intel Xeon).", "a search for a step's saddles with the learned potential PET-MAD (70 atoms): 1,714 s on 16 vCPUs (AMD EPYC).", "rev-vdW-DF2 search for a saddle and its ends in our DFT code, with the learned potential PET-MAD choosing the steps, 2 runs (70 atoms): 1,084 to 1,213 s each on 16 vCPUs (AMD EPYC).", "rev-vdW-DF2 relaxation of a slab in our DFT code (64 atoms): 82 s on 16 vCPUs (Intel Xeon).", "rev-vdW-DF2 single point on a slab in our DFT code, with a search for lower electronic states, 3 runs (64 to 70 atoms): 138 to 294 s each on 16 vCPUs (AMD EPYC, Intel Xeon).", "r²SCAN+rVV10 single point on a slab in our DFT code, with a search for lower electronic states, 2 runs (64 to 70 atoms): 241 to 864 s each on 16 vCPUs (AMD EPYC, Intel Xeon).", "optB88-vdW single point on a slab in our DFT code, with a search for lower electronic states, 2 runs (64 to 70 atoms): 214 to 277 s each on 16 vCPUs (AMD EPYC, Intel Xeon).", "RPBE single point on a slab in our DFT code, with a search for lower electronic states, 2 runs (64 to 70 atoms): 124 to 130 s each on 16 vCPUs (AMD EPYC).", "searches for saddles and their ends with a learned potential, and not DFT (70 atoms): 20 s on one shared H100.", "rev-vdW-DF2 force constants of an adsorbate by finite differences in our DFT code (70 atoms): 1,238 s on 16 vCPUs (Intel Xeon)."]}